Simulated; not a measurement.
{"material": "RhTe on 6H-SiC(000-1)", "family": "contacts to silicon carbide", "design": {"semiconductor": "6H-SiC", "face": "(000-1)", "contact": "RhTe"}, "name": "RhTe on 6H-SiC(000-1)", "semiconductor": "6H-SiC", "semiconductor_face": "(000-1)", "contact": "RhTe", "contact_structure": "relaxed from COD 4124647", "contact_space_group": "P6_3/mmc", "spin": "none, so any magnetic order is left out", "terminating_element": null, "segregated_element": null, "method": "Periodic cells of alternating semiconductor and contact, each with two interfaces and its own orientation of the contact, which takes the strain. The learned potential PET-MAD chose each cell's endings and arrangement. Our DFT code then relaxed all but the semiconductor's middle in r²SCAN (PAW, 480 eV). A barrier joins r²SCAN's Fermi level to the bulk's HSE06 band edges through the electrostatic potential in that middle, with spin–orbit coupling in the valence edge. It is the named face's, and the interface energy is the mean of that face's and the opposite one's. The interface energy is against the bulk semiconductor and the strained contact, whose strain energy is the learned potential's, at the chemical potentials given, which are in the middle of any range that is left free, and against the pure element for any added atoms. That with no reservoir has each cell at the potentials that favour it least, of those that the two crystals allow. A relaxation has settled once its forces are under 0.12 eV/Å and the next step promises under 0.03 eV, or once they are under 0.35 eV/Å and two steps have gained under 0.03 eV.", "check_against_measurements": {"summary": "This method failed its comparison with measurements on such contacts. Against 8 published barriers of cleanly laid or reacted contacts on bare 6H-SiC, it was 0.39 eV off (root mean square), and 0.18 eV too high on average. Seven more, on oxygen-covered 3C-SiC, were 0.71 eV too low. Over all 15, the difference between two contacts was 0.51 eV off, which is worse than the 0.41 eV of predicting none, and had the right sign in only 12 of 23 pairs that differ by 0.2 eV or more. Most compounds, and interface energies, are unchecked. The calculated gaps are 0.11 to 0.14 eV under the measured ones in Hara's thesis (Kyoto University). So these values are this method's, and aren't known to be a real contact's.", "properties": {}}, "notes": ["with one cell, the barrier is that of the arrangement found, and another search could give a different one", "on this polar face the barrier is rough, as the potential's slope in the semiconductor's middle is followed in a straight line to the face", "every interface is clean and at 0 K; the search lets the outer 3 to 4 Å of each crystal mix, which for a reactive metal can take up most or all of the contact, as that may be only 11 Å thick", "the search is short and can miss the lowest arrangement, and the barriers have no image lowering or band bending", "the k-mesh is shifted to leave out the zone's centre, so states at a band's very edge aren't sampled; a negative barrier means that the Fermi level lies in the band, and its size is rough", "VASP supplied the band edges' small steps from the k-mesh to the true extrema, and the spin–orbit shift", "the search could add or remove outer atoms, so the element that meets the contact needn't be the one that usually ends this face"], "electron_barrier_eV": 1.59, "hole_barrier_eV": 1.32, "hse06_band_gap_eV": 2.91, "interface_energy_J_per_m2": 0.49, "interface_energy_with_no_reservoir_J_per_m2": 0.88, "values_are": "means over the cells", "cells_without_a_result": 0, "barrier_standard_error_eV": 0.27, "barrier_standard_error_is": "from the 0.27 eV by which such a contact's cells usually scatter", "chemical_potentials_against_the_elements_eV": {"Si": -0.36, "C": -0.36, "Rh": -0.34, "Te": -0.34}, "cells": [{"contact_face": "(0001)", "contact_strains_percent": [1.2, 1.2], "area_angstrom2": 57.4, "formula": "C56Rh19Si63Te20", "electron_barrier_eV": 1.59, "hole_barrier_eV": 1.32, "interface_energy_J_per_m2": 0.49, "rough_electron_barrier_at_the_opposite_face_eV": 1.14, "k_mesh": [4, 4, 1], "largest_force_eV_per_angstrom": 0.045, "relaxation_settled": true, "thickest_mixed_layer_angstrom": 0.0, "contact_atoms": 39, "contact_atoms_over_3.6_angstrom_from_the_semiconductors": 24, "structure_from_the_learned_potential": {"lattice_angstrom": [[6.153, 5.329, 0.0], [-7.692, 2.664, 0.0], [0.245, 3.204, 36.98]], "species": ["Te", "Te", "Te", "Te", "Te", "Te", "Te", "Rh", "Te", "Rh", "Rh", "Si", "Si", "Si", "Si", "Si", "Si", "Si", "C", "C", "C", "C", "C", "C", "C", "Si", "Si", "Si", "Si", "Si", "Si", "Si", "C", "C", "C", "C", "C", "C", "C", "Si", "Si", "Si", "Si", "Si", "Si", "Si", "C", "C", "C", "C", "C", "C", "C", "Si", "Si", "Si", "Si", "Si", "Si", "Si", "C", "C", "C", "C", "C", "C", "C", "Si", "Si", "Si", "Si", "Si", "Si", "Si", "C", "C", "C", "C", "C", "C", "C", "Si", "Si", "Si", "Si", "Si", "Si", "Si", "C", "C", "C", "C", "C", "C", "C", "Si", "Si", "Si", "Si", "Si", "Si", "Si", "C", "C", "C", "C", "C", "C", "C", "Si", "Si", "Si", "Si", "Si", "Si", "Si", "C", "C", "C", "C", "C", "C", "C", "Si", "Si", "Si", "Si", "Si", "Si", "Si", "Rh", "Rh", "Rh", "Rh", "Te", "Te", "Te", "Te", "Rh", "Rh", "Rh", "Rh", "Te", "Te", "Te", "Te", "Rh", "Rh", "Rh", "Rh", "Te", "Te", "Te", "Te", "Rh", "Rh", "Rh", "Rh"], "cartesian_positions_angstrom": [[-4.87, 2.132, -15.918], [-1.055, 0.678, -15.873], [2.006, 3.562, -15.785], [-1.756, 4.749, -15.746], [-3.19, 1.151, -12.864], [-0.13, 2.341, -12.863], [-0.432, 6.923, -12.851], [-1.491, 4.596, -12.846], [-4.193, 4.788, -12.85], [1.69, 4.189, -12.833], [4.646, 4.469, -12.741], [1.547, 4.412, -10.501], [-1.513, 4.458, -10.5], [4.625, 4.434, -10.444], [-3.088, 1.742, -10.34], [-0.019, 1.827, -10.337], [-4.58, 4.464, -10.333], [-0.03, 7.088, -10.321], [-6.152, 3.568, -9.806], [-3.055, 3.535, -9.792], [1.521, 6.196, -9.772], [-1.53, 0.884, -9.764], [3.086, 3.568, -9.749], [0.003, 3.584, -9.75], [-1.556, 6.208, -9.736], [-3.065, 3.55, -7.879], [0.001, 3.569, -7.873], [3.077, 3.56, -7.869], [1.532, 6.207, -7.87], [-6.153, 3.561, -7.869], [-1.546, 6.211, -7.862], [-1.535, 0.888, -7.862], [-4.613, 2.664, -7.269], [1.537, 2.67, -7.254], [-1.535, 7.994, -7.254], [-1.532, 2.666, -7.252], [3.077, 5.333, -7.248], [-3.081, 5.324, -7.25], [-0.003, 5.334, -7.238], [-4.613, 2.666, -5.357], [-3.078, 5.327, -5.351], [-1.536, 2.666, -5.351], [0.0, 5.331, -5.346], [0.003, 0.001, -5.35], [1.539, 2.666, -5.352], [3.078, 5.332, -5.348], [-6.151, 3.553, -4.724], [3.077, 3.554, -4.723], [-3.076, 3.551, -4.723], [-1.54, 6.218, -4.722], [-1.536, 0.889, -4.723], [0.001, 3.553, -4.721], [1.539, 6.22, -4.722], [-6.153, 3.553, -2.831], [3.077, 3.553, -2.831], [-3.077, 3.553, -2.831], [-1.538, 6.217, -2.831], [-1.538, 0.888, -2.831], [0.0, 3.553, -2.831], [1.538, 6.217, -2.831], [0.0, 1.776, -2.204], [1.538, 4.441, -2.204], [-4.615, 4.441, -2.204], [4.615, 4.441, -2.204], [-3.077, 1.776, -2.204], [-1.538, 4.441, -2.204], [0.0, 7.105, -2.204], [0.0, 1.776, -0.317], [1.538, 4.441, -0.317], [-4.615, 4.441, -0.317], [4.615, 4.441, -0.317], [-3.077, 1.776, -0.317], [-1.538, 4.441, -0.317], [0.0, 7.105, -0.317], [-4.615, 2.664, 0.307], [-3.077, 5.329, 0.307], [-1.538, 2.664, 0.307], [0.0, 5.329, 0.307], [0.0, 0.0, 0.307], [1.538, 2.664, 0.307], [3.077, 5.329, 0.307], [-4.615, 2.664, 2.2], [-3.077, 5.329, 2.2], [-1.538, 2.664, 2.2], [0.0, 5.329, 2.2], [0.0, 0.0, 2.2], [1.538, 2.664, 2.2], [3.077, 5.329, 2.2], [0.0, 1.776, 2.831], [1.538, 4.441, 2.831], [-4.615, 4.441, 2.831], [4.615, 4.441, 2.831], [-3.077, 1.776, 2.831], [-1.538, 4.441, 2.831], [0.0, 7.105, 2.831], [0.006, 1.768, 4.72], [1.538, 4.438, 4.704], [-4.612, 4.428, 4.726], [4.617, 4.448, 4.72], [-3.07, 1.783, 4.726], [-1.549, 4.441, 4.726], [-0.009, 7.1, 4.72], [-6.147, 3.538, 5.37], [3.082, 3.547, 5.311], [-3.076, 3.551, 5.397], [-1.552, 6.216, 5.37], [-1.531, 0.898, 5.37], [-0.006, 3.547, 5.312], [1.538, 6.221, 5.311], [1.538, 6.217, 7.182], [3.079, 3.547, 7.183], [-0.003, 3.548, 7.184], [-6.135, 3.538, 7.28], [-1.558, 6.204, 7.28], [-1.538, 0.906, 7.28], [-3.078, 3.549, 7.329], [3.067, 5.314, 7.779], [0.014, 5.324, 7.78], [1.533, 2.674, 7.78], [-0.0, -0.003, 7.889], [-4.611, 2.621, 7.938], [-1.508, 2.686, 7.939], [-3.113, 5.34, 7.939], [2.769, 5.3, 9.635], [1.674, 2.935, 9.636], [0.171, 5.075, 9.637], [-0.0, 0.004, 9.753], [-1.237, 3.051, 9.833], [-3.565, 5.397, 9.835], [-4.431, 2.203, 9.835], [4.44, 4.714, 11.116], [-0.152, 6.818, 11.116], [0.321, 1.798, 11.121], [-3.077, 3.55, 11.191], [1.53, 4.436, 12.782], [-2.181, 5.695, 12.835], [-1.673, 1.688, 12.84], [-5.395, 3.255, 12.84], [3.806, 4.782, 14.097], [0.088, 6.228, 14.096], [0.7, 2.291, 14.096], [-3.083, 3.546, 14.155], [3.042, 2.656, 15.593], [-0.765, 4.008, 15.591], [6.14, 5.317, 15.574], [2.303, 6.62, 15.589], [0.745, 2.208, 16.974], [-3.088, 3.533, 16.958], [3.834, 4.856, 16.999], [-0.012, 6.205, 16.99], [-5.412, 3.069, 18.407], [-1.551, 1.757, 18.402], [-2.327, 5.791, 18.447], [1.532, 4.429, 18.458], [0.765, 2.166, 19.851], [-3.107, 3.557, 19.802], [3.836, 4.921, 19.933], [-0.021, 6.189, 19.911]]}, "structure_relaxed_in_r2scan": {"lattice_angstrom": [[6.153, 5.329, 0.0], [-7.692, 2.664, 0.0], [0.234, 3.129, 36.951]], "species": ["Te", "Te", "Te", "Te", "Te", "Te", "Te", "Rh", "Te", "Rh", "Rh", "Si", "Si", "Si", "Si", "Si", "Si", "Si", "C", "C", "C", "C", "C", "C", "C", "Si", "Si", "Si", "Si", "Si", "Si", "Si", "C", "C", "C", "C", "C", "C", "C", "Si", "Si", "Si", "Si", "Si", "Si", "Si", "C", "C", "C", "C", "C", "C", "C", "Si", "Si", "Si", "Si", "Si", "Si", "Si", "C", "C", "C", "C", "C", "C", "C", "Si", "Si", "Si", "Si", "Si", "Si", "Si", "C", "C", "C", "C", "C", "C", "C", "Si", "Si", "Si", "Si", "Si", "Si", "Si", "C", "C", "C", "C", "C", "C", "C", "Si", "Si", "Si", "Si", "Si", "Si", "Si", "C", "C", "C", "C", "C", "C", "C", "Si", "Si", "Si", "Si", "Si", "Si", "Si", "C", "C", "C", "C", "C", "C", "C", "Si", "Si", "Si", "Si", "Si", "Si", "Si", "Rh", "Rh", "Rh", "Rh", "Te", "Te", "Te", "Te", "Rh", "Rh", "Rh", "Rh", "Te", "Te", "Te", "Te", "Rh", "Rh", "Rh", "Rh", "Te", "Te", "Te", "Te", "Rh", "Rh", "Rh", "Rh"], "cartesian_positions_angstrom": [[-4.858, 2.206, -15.912], [-1.038, 0.784, -15.89], [2.01, 3.622, -15.793], [-1.747, 4.834, -15.759], [-3.153, 1.092, -12.872], [-0.15, 2.403, -12.865], [-0.528, 7.008, -12.848], [-1.479, 4.636, -12.848], [-4.201, 4.714, -12.848], [1.735, 4.155, -12.843], [4.573, 4.369, -12.719], [1.548, 4.395, -10.495], [-1.512, 4.452, -10.491], [4.622, 4.426, -10.428], [-3.092, 1.737, -10.353], [-0.024, 1.824, -10.347], [-4.583, 4.453, -10.329], [-0.034, 7.09, -10.332], [-6.158, 3.565, -9.804], [-3.054, 3.53, -9.795], [1.518, 6.188, -9.784], [-1.535, 0.88, -9.765], [3.086, 3.554, -9.742], [0.004, 3.574, -9.743], [-1.551, 6.203, -9.732], [-3.063, 3.543, -7.883], [0.002, 3.563, -7.872], [3.077, 3.554, -7.866], [1.528, 6.202, -7.879], [-6.155, 3.558, -7.874], [-1.545, 6.204, -7.861], [-1.533, 0.885, -7.866], [-4.614, 2.659, -7.268], [1.538, 2.664, -7.246], [-1.535, 7.99, -7.25], [-1.533, 2.661, -7.247], [3.076, 5.33, -7.249], [-3.08, 5.318, -7.244], [-0.002, 5.328, -7.233], [-4.614, 2.662, -5.36], [-3.078, 5.323, -5.35], [-1.538, 2.663, -5.352], [-0.0, 5.328, -5.346], [0.002, -0.001, -5.351], [1.538, 2.663, -5.351], [3.076, 5.329, -5.352], [-6.151, 3.55, -4.723], [3.077, 3.552, -4.722], [-3.078, 3.548, -4.722], [-1.54, 6.216, -4.72], [-1.537, 0.887, -4.722], [0.0, 3.551, -4.719], [1.539, 6.217, -4.722], [-6.153, 3.553, -2.831], [3.077, 3.553, -2.831], [-3.077, 3.553, -2.831], [-1.538, 6.217, -2.831], [-1.538, 0.888, -2.831], [0.0, 3.553, -2.831], [1.538, 6.217, -2.831], [0.0, 1.776, -2.204], [1.538, 4.441, -2.204], [-4.615, 4.441, -2.204], [4.615, 4.441, -2.204], [-3.077, 1.776, -2.204], [-1.538, 4.441, -2.204], [0.0, 7.105, -2.204], [0.0, 1.776, -0.317], [1.538, 4.441, -0.317], [-4.615, 4.441, -0.317], [4.615, 4.441, -0.317], [-3.077, 1.776, -0.317], [-1.538, 4.441, -0.317], [0.0, 7.105, -0.317], [-4.615, 2.664, 0.307], [-3.077, 5.329, 0.307], [-1.538, 2.664, 0.307], [0.0, 5.329, 0.307], [0.0, 0.0, 0.307], [1.538, 2.664, 0.307], [3.077, 5.329, 0.307], [-4.615, 2.664, 2.2], [-3.077, 5.329, 2.2], [-1.538, 2.664, 2.2], [0.0, 5.329, 2.2], [0.0, 0.0, 2.2], [1.538, 2.664, 2.2], [3.077, 5.329, 2.2], [0.0, 1.776, 2.831], [1.538, 4.441, 2.831], [-4.615, 4.441, 2.831], [4.615, 4.441, 2.831], [-3.077, 1.776, 2.831], [-1.538, 4.441, 2.831], [0.0, 7.105, 2.831], [0.006, 1.769, 4.723], [1.539, 4.44, 4.705], [-4.611, 4.429, 4.726], [4.619, 4.447, 4.722], [-3.068, 1.783, 4.726], [-1.549, 4.442, 4.727], [-0.007, 7.103, 4.723], [-6.146, 3.541, 5.37], [3.082, 3.547, 5.309], [-3.077, 3.551, 5.39], [-1.55, 6.216, 5.369], [-1.532, 0.897, 5.369], [-0.006, 3.549, 5.31], [1.54, 6.222, 5.309], [1.539, 6.217, 7.175], [3.079, 3.548, 7.176], [-0.003, 3.548, 7.176], [-6.136, 3.539, 7.282], [-1.556, 6.205, 7.28], [-1.537, 0.906, 7.28], [-3.078, 3.549, 7.317], [3.064, 5.312, 7.778], [0.018, 5.321, 7.779], [1.535, 2.68, 7.783], [0.001, -0.003, 7.892], [-4.606, 2.619, 7.933], [-1.51, 2.69, 7.929], [-3.116, 5.338, 7.93], [2.798, 5.306, 9.634], [1.658, 2.925, 9.642], [0.156, 5.087, 9.635], [0.004, -0.003, 9.752], [-1.251, 3.062, 9.82], [-3.561, 5.389, 9.823], [-4.419, 2.2, 9.823], [4.443, 4.676, 11.115], [-0.117, 6.827, 11.12], [0.279, 1.807, 11.116], [-3.09, 3.551, 11.197], [1.547, 4.454, 12.815], [-2.17, 5.704, 12.888], [-1.656, 1.672, 12.889], [-5.417, 3.265, 12.881], [3.822, 4.774, 14.139], [0.096, 6.266, 14.125], [0.675, 2.301, 14.121], [-3.089, 3.537, 14.158], [3.054, 2.653, 15.597], [-0.782, 4.008, 15.586], [6.14, 5.333, 15.559], [2.306, 6.647, 15.575], [0.738, 2.207, 16.98], [-3.078, 3.524, 16.97], [3.82, 4.884, 16.996], [-0.028, 6.218, 16.973], [-5.409, 3.064, 18.416], [-1.548, 1.773, 18.43], [-2.341, 5.804, 18.462], [1.534, 4.438, 18.453], [0.777, 2.181, 19.811], [-3.105, 3.561, 19.778], [3.823, 4.921, 19.884], [-0.037, 6.191, 19.854]]}}], "notes_on_the_results": {"notes": ["the search could add or remove atoms at the chemical potentials given, as if from a reservoir, and the interface energy includes what that gained; had the two crystals been their only source, with pure elements left over, the same cells would give 0.88 J/m², or less if those elements reacted in turn"]}, "run_times": ["structure search with the learned potential PET-MAD (158 atoms): 709 s on 16 vCPUs (Intel Xeon).", "r²SCAN relaxation in our DFT code (158 atoms): 141 s on 16 vCPUs (AMD EPYC).", "r²SCAN single point in our DFT code (158 atoms): 1,097 s on 16 vCPUs (Intel Xeon)."]}